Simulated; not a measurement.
{"what": "The passage of one Rh atom through monolayer 1H-MoS₂ with one S vacancy in the upper face, at 4% biaxial tension.", "series": ["Metals through monolayer 1H-MoS₂ with one S vacancy in the upper face, at 4% biaxial tension (the metal changes)", "Rh through monolayer 1H-MoS₂ with one S vacancy in the upper face, under biaxial tension (the strain changes)"], "method": "Plane-wave PAW DFT in our DFT code, with a smooth cutoff about 450 eV, Gaussian smearing of 0.01 eV, a dipole correction and a search for lower electronic states at each minimum and top. Structures, and every value that names no other method, are from r²SCAN+rVV10 on Γ alone, at its own lattice constant. The values of HSE06+rVV10, rev-vdW-DF2, RPBE are single points at those structures, and not their own minima or saddles. HSE06's rVV10 has our DFT code's own fitted damping. RPBE has no dispersion. Each value under energies includes the change that r²SCAN+rVV10 gave on a Γ-centred 3×3 k-mesh. The periodic cell is neutral, with one guest, and the sheet free-standing, with no substrate, metal film or field. Energies are static, with no zero-point or thermal terms, and with collinear spin and no spin–orbit coupling.", "search": "The learned potential PET-MAD-S 1.6 proposed the structures: it dropped the atom on up to ten spots of each face (or of one, where they're alike) and put it at 16 random places in the sheet, all within 2.5 Å of the defect's middle, and relaxed 14 ways through, of which 3 had their minima relaxed in DFT. The minima and tops given here were then relaxed in r²SCAN+rVV10, with every atom free and the cell fixed, the tops by a climbing elastic band. The atom was also dropped into the widest channel in r²SCAN+rVV10 itself. The path is the lowest over all those hops, which may be joined through copies by symmetry. Hops that looked far lower than the highest weren't climbed. No path was tried on which the atom stays behind in place of one of the sheet's, so a lower route may exist.", "lab_check": "The barriers are unchecked, as we found no measured one for a metal's passage through a known opening. Against related measurements, mostly on supported sheets or bulk crystals, r²SCAN+rVV10 missed two of our marks. Taking a top under the free atom's energy plus 0.3 eV as passable, it gave 4 of 5 reported outcomes (3 of them inferred with DFT's help), but not the only one that was blocked, Au at bilayer silica. For K on graphene it gave a binding 46% (0.46 eV) stronger, and a height just over 7% lower, than those on graphite, against marks of 25% and 7%. It met our marks on 6 bond lengths in graphene's holes (1.2% off on average; 4 are EXAFS fits of N-doped carbon powders) and on adatoms' sites and magnetism (5 of 6 right, but not Co's site).", "known_errors": "The search can miss a lower path or minimum. A second one, with other random starts and twice the effort, moved 5 of 58 random cases' barriers by over 0.1 eV: one down by 0.4 eV (53%), and four up by 8 to 14%. Another learned potential led DFT to a barrier over 0.1 eV lower in 2 of 27 (by 4 to 5%), and to such a deeper minimum in 1 of 28 (by 7% of its binding). Cells about twice as large moved 10 barriers by 0.05 eV on average (1.5% of their mean, but 45% of the smallest), and their binding energies by up to 7%, though the cases that depend most on the k-mesh weren't among them. In 4 cases VASP, on the same structures, differed by up to 0.02 eV in the barrier (at most 8%) and up to 0.13 eV in the binding energy (29% of that one).", "definitions": "A minimum counts if the guest has pulled none of the sheet's atoms from its place and lies within 3.3 Å of the defect's axis, or else only where no other was found. A landing is the lowest such one that an atom dropped from that side relaxed into, which can lie within the sheet, or at which the proposed paths stopped at over 2.1 Å from the middle on that side, if the way from there has the same top. A barrier is the path's top over that landing, so it leaves out the energy to get away again afterwards. The binding energy is the free atom's and the empty sheet's, less that of the deepest minimum that counts, which needn't lie on the path. A height is over the sheet's middle plane, as that lies about the atom. The solid metal is fcc Rh.", "empty_sheet": {"cell": "Mo27S53", "unstrained_lattice_constant_A": 3.172, "faces_are_alike": false, "widest_straight_channel_radius_to_the_nuclei_A": 1.86, "cell_moment_muB": {"r²SCAN+rVV10": 0.0, "HSE06+rVV10": 0.0, "rev-vdW-DF2": 0.0, "RPBE": 0.0}, "highest_filled_and_lowest_empty_level_from_the_upper_vacuum_eV": {"r²SCAN+rVV10": [-5.86, -5.12], "HSE06+rVV10": [-6.14, -5.01]}, "about": "This is the lowest form that was found from starts near the plain cut. One whose atoms have hopped to other sites could be lower.", "largest_move_as_the_opening_relaxed_A": 0.09}, "free_atom_moment_muB": {"r²SCAN+rVV10": 3.0, "HSE06+rVV10": 3.0, "rev-vdW-DF2": 3.0, "RPBE": 3.0}, "energies": {"barrier_from_above_eV": {"r²SCAN+rVV10": 2.59, "HSE06+rVV10": 2.27, "rev-vdW-DF2": 2.74, "RPBE": 2.87}, "barrier_from_below_eV": {"r²SCAN+rVV10": 1.01, "HSE06+rVV10": 0.83, "rev-vdW-DF2": 1.02, "RPBE": 1.16}, "binding_energy_eV": {"r²SCAN+rVV10": 5.08, "HSE06+rVV10": 4.82, "rev-vdW-DF2": 5.36, "RPBE": 4.27}, "top_over_the_free_atom_eV": {"r²SCAN+rVV10": -2.49, "HSE06+rVV10": -2.54, "rev-vdW-DF2": -2.62, "RPBE": -1.4}, "deepest_minimum_over_the_solid_metal_eV": {"r²SCAN+rVV10": 0.71}, "top_over_the_solid_metal_eV": {"r²SCAN+rVV10": 3.3}, "deepest_minimum_over_an_adatom_on_the_perfect_sheet_eV": {"r²SCAN+rVV10": -1.86, "HSE06+rVV10": -1.97, "rev-vdW-DF2": -1.8, "RPBE": -1.66}, "top_over_an_adatom_on_the_perfect_sheet_eV": {"r²SCAN+rVV10": 0.73, "HSE06+rVV10": 0.31, "rev-vdW-DF2": 0.94, "RPBE": 1.21}}, "agreement": {"barrier_from_above": "The 4 functionals span 0.60 eV (23% of r²SCAN+rVV10's value), and agree on the sign.", "binding_energy": "The 4 functionals span 1.09 eV (21% of r²SCAN+rVV10's value), and agree on the sign.", "top_over_the_free_atom": "The 4 functionals span 1.22 eV (49% of r²SCAN+rVV10's value), and agree on the sign."}, "rates": {"about": "log₁₀ of the passages a second of an atom at the upper landing, by Arrhenius's law with an assumed, and not calculated, attempt frequency of 10¹³ per second. It leaves out getting away on the far side, and the atom's leaving by easier ways.", "at_100_C": {"r²SCAN+rVV10": -22.0, "HSE06+rVV10": -17.7, "rev-vdW-DF2": -24.0, "RPBE": -25.8, "spread_in_decades": 8.1}, "at_400_C": {"r²SCAN+rVV10": -6.4, "HSE06+rVV10": -4.0, "rev-vdW-DF2": -7.5, "RPBE": -8.5, "spread_in_decades": 4.5}}, "landing_from_above": {"height_A": 1.69, "nearest_neighbours_A": {"Mo": [2.5, 2.62, 2.64]}, "guest_hirshfeld_moment_muB": 0.68, "guest_bader_charge_e": -0.17, "largest_move_of_a_sheet_atom_A": 0.05, "cell_moment_muB": {"r²SCAN+rVV10": 1.0, "HSE06+rVV10": 1.0, "rev-vdW-DF2": 1.0, "RPBE": 1.0}, "highest_filled_and_lowest_empty_level_from_the_upper_vacuum_eV": {"r²SCAN+rVV10": [-5.74, -5.41], "HSE06+rVV10": [-6.04, -4.96]}}, "landing_from_below": {"height_A": -2.11, "nearest_neighbours_A": {"S": [2.17, 2.24, 2.26], "Mo": [2.81, 2.84, 2.91]}, "guest_hirshfeld_moment_muB": 0.01, "guest_bader_charge_e": 0.14, "largest_move_of_a_sheet_atom_A": 0.52, "cell_moment_muB": {"r²SCAN+rVV10": 1.0, "HSE06+rVV10": 1.0, "rev-vdW-DF2": 1.0, "RPBE": 1.0}, "highest_filled_and_lowest_empty_level_from_the_upper_vacuum_eV": {"r²SCAN+rVV10": [-5.78, -5.22], "HSE06+rVV10": [-6.05, -5.15]}}, "top_of_the_path": {"height_A": -0.96, "nearest_neighbours_A": {"S": [2.21, 2.29], "Mo": [2.32, 2.73, 2.86]}, "guest_hirshfeld_moment_muB": 0.03, "guest_bader_charge_e": -0.05, "sheet_bonds_opened": ["Mo–S from 2.39 to 4.13 Å"], "largest_move_of_a_sheet_atom_A": 1.07, "cell_moment_muB": {"r²SCAN+rVV10": 1.0, "HSE06+rVV10": 1.0, "rev-vdW-DF2": 1.0, "RPBE": 1.0}, "highest_filled_and_lowest_empty_level_from_the_upper_vacuum_eV": {"r²SCAN+rVV10": [-5.93, -5.43], "HSE06+rVV10": [-6.26, -5.27]}, "energy_of_bending_the_sheet_alone_eV": 4.03}, "path": {"about": "From above to below, in r²SCAN+rVV10, without the finer mesh. Energies count from the landing from above, and the images' include the smearing's entropy.", "steps": [{"minimum_eV": 0.0, "height_A": 1.69, "nearest_neighbours_A": {"Mo": [2.5, 2.62, 2.64]}}, {"hop": "climbed", "top_eV": 2.52, "images_height_A": [1.69, 0.95, 1.07, 1.04, 0.65, -0.14, -1.05, -0.96, -1.31], "images_eV": [0.0, 0.47, 0.76, 1.49, 1.59, 1.92, 2.19, 2.52, 2.25], "images_cell_moment_muB": [1.0, 1.0, 1.0, 1.0, 1.0, 1.0, 1.0, 1.0, 1.0]}, {"minimum_eV": 2.25, "height_A": -1.31, "nearest_neighbours_A": {"S": [2.18, 2.32, 2.48], "Mo": [2.29, 2.68, 2.79]}}, {"hop": "climbed", "top_eV": 2.33, "images_height_A": [-1.31, -1.51, -1.72, -2.01, -2.11], "images_eV": [2.25, 2.33, 2.17, 1.69, 1.55], "images_cell_moment_muB": [1.0, 1.0, 1.0, 1.0, 1.0]}, {"minimum_eV": 1.55, "height_A": -2.11, "nearest_neighbours_A": {"S": [2.17, 2.24, 2.26], "Mo": [2.81, 2.84, 2.91]}}], "crosses_this_far_from_the_axis_A": 1.5, "higher_paths_tops_eV": [2.63, 2.91]}, "structures": {"about": "Cartesian positions in Å, from r²SCAN+rVV10, of the guest and of 24 of the sheet's atoms about its way.", "cell": [[14.847, 8.572, 0.0], [-14.847, 8.572, 0.0], [0.0, 0.0, 17.0]], "empty": ["Mo 3.27 -1.89 -0.02", "Mo 1.63 0.94 -0.04", "S 3.23 0.00 1.50", "S 3.29 0.02 -1.54", "Mo -1.63 0.94 -0.04", "S 0.00 0.00 -1.51", "Mo -3.30 3.80 0.00", "S -1.61 2.80 1.50", "S -1.66 2.84 -1.54", "Mo 0.00 3.77 -0.02", "S 1.61 2.80 1.50", "S 1.66 2.84 -1.54", "S 0.00 5.68 1.51", "S 0.00 5.71 -1.52", "Mo 3.30 3.80 0.00", "Mo -3.27 -1.89 -0.02", "S -1.62 -2.80 1.50", "S -1.62 -2.86 -1.54", "Mo 0.00 -1.89 -0.04", "S 1.62 -2.80 1.50", "S 1.62 -2.86 -1.54", "Mo -4.94 0.95 0.00", "S -3.23 0.00 1.50", "S -3.29 0.02 -1.54"], "landing_from_above": ["Rh -0.08 0.06 1.67", "Mo 3.28 -1.90 -0.01", "Mo 1.67 0.98 -0.05", "S 3.24 0.01 1.50", "S 3.31 0.00 -1.55", "Mo -1.64 0.95 -0.06", "S 0.02 -0.01 -1.53", "Mo -3.29 3.81 0.00", "S -1.60 2.82 1.49", "S -1.65 2.88 -1.54", "Mo 0.01 3.82 -0.02", "S 1.63 2.83 1.50", "S 1.67 2.88 -1.55", "S 0.01 5.71 1.51", "S 0.01 5.74 -1.52", "Mo 3.30 3.82 0.00", "Mo -3.30 -1.92 -0.02", "S -1.63 -2.83 1.50", "S -1.66 -2.88 -1.55", "Mo -0.01 -1.94 -0.05", "S 1.61 -2.81 1.50", "S 1.65 -2.87 -1.54", "Mo -4.94 0.94 0.00", "S -3.24 -0.03 1.49", "S -3.32 -0.01 -1.55"], "landing_from_below": ["Rh 0.00 1.75 -2.15", "Mo 3.30 -1.91 -0.02", "Mo 1.85 1.02 -0.12", "S 3.30 0.01 1.51", "S 3.42 -0.01 -1.58", "Mo -1.86 1.08 -0.16", "S -0.01 -0.09 -1.00", "Mo -3.36 3.89 0.00", "S -1.65 2.89 1.42", "S -1.84 2.97 -1.67", "Mo 0.00 3.84 -0.11", "S 1.64 2.86 1.41", "S 1.84 2.94 -1.66", "S 0.00 5.70 1.45", "S 0.00 5.76 -1.57", "Mo 3.36 3.87 0.01", "Mo -3.31 -1.92 -0.01", "S -1.65 -2.91 1.50", "S -1.73 -2.95 -1.57", "Mo 0.02 -2.21 -0.08", "S 1.67 -2.90 1.51", "S 1.72 -2.97 -1.58", "Mo -5.00 0.95 0.01", "S -3.29 0.02 1.49", "S -3.43 -0.03 -1.58"], "top_of_the_path": ["Rh -0.64 1.32 -1.00", "Mo 3.41 -1.97 -0.05", "Mo 1.93 0.79 -0.28", "S 3.35 -0.06 1.43", "S 3.59 -0.11 -1.68", "Mo -2.53 1.39 0.34", "S 0.50 -0.39 -1.82", "Mo -3.32 4.04 0.06", "S -1.64 3.19 1.60", "S -1.73 3.25 -1.57", "Mo -0.01 3.95 -0.08", "S 1.61 2.70 1.33", "S 1.64 2.87 -1.65", "S 0.03 5.79 1.51", "S 0.01 5.86 -1.54", "Mo 3.29 3.77 -0.07", "Mo -3.38 -1.94 0.01", "S -1.55 -2.76 1.44", "S -1.67 -2.83 -1.55", "Mo 0.22 -2.04 -0.17", "S 1.74 -2.85 1.48", "S 1.82 -3.04 -1.60", "Mo -5.18 0.79 0.07", "S -3.55 -0.19 1.71", "S -3.48 -0.01 -1.44"]}, "run_times": ["relaxation with r²SCAN+rVV10 in our DFT code (3 atoms): 6 s on 8 vCPUs (AMD EPYC).", "starting structures, relaxed by the learned potential PET-MAD-S 1.6 (80 atoms): 50 s on 4 vCPUs (AMD EPYC).", "r²SCAN+rVV10 relaxations in our DFT code, with searches for lower electronic states, 24 runs (80 to 81 atoms): 116 to 657 s each on 16 vCPUs (AMD EPYC, Intel Xeon).", "a search for resting places and paths, by the learned potential PET-MAD-S 1.6 (81 atoms): 628 s on 8 vCPUs (Intel Xeon).", "r²SCAN+rVV10 climbing elastic band in our DFT code, with a search for lower electronic states at its top, 9 runs (81 atoms): 857 to 2,646 s each on 16 vCPUs (AMD EPYC, Intel Xeon).", "single points in our DFT code, with searches for lower electronic states, by r²SCAN+rVV10, rev-vdW-DF2, RPBE, 5 runs (1 to 81 atoms): 60 to 1,352 s each on 16 vCPUs (AMD EPYC, Intel Xeon).", "HSE06+rVV10 single point in our DFT code, started from r²SCAN+rVV10's, with searches for lower electronic states, 5 runs (1 to 81 atoms): 14 to 89 s each on one H200.", "single points in our DFT code, with searches for lower electronic states, by r²SCAN+rVV10 (80 atoms): 398 s on 16 vCPUs (AMD EPYC).", "r²SCAN+rVV10 relaxation of the solid metal in our DFT code (1 atoms): 10 s on 8 vCPUs (AMD EPYC)."]}